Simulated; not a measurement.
{"formula": "LaPd2In3", "space_group": "P6/mmm", "property": "plasma frequency and Fermi velocity", "method": {"name": "r²SCAN", "program": "The DFT code and BoltzTraP2 26.3.1", "known_error": "In our tests on 28 metals, its plasma frequencies missed the measured ones by 13% in the median and were mostly too high, most of all in the magnets Fe and FeSn, at 1.7 and 2.6 times the measured."}, "notes": ["BoltzTraP2 interpolated the bands from 780 irreducible k-points. The sums over the Fermi surface are at 300 K, without spin–orbit coupling. The plasma frequency is Drude's, unscreened. All electrons are taken to have one mean free path λ, which isn't calculated. Correlations that make electrons heavier are left out."], "structure": {"cell": {"a": 5.852, "c": 4.48}, "sites": [["La", "1a", 0, 0, 0], ["Pd", "2c", "1/3", "2/3", 0], ["In", "3g", 0.5, 0, 0.5]], "relaxed_in": "r²SCAN", "starting_structure": "a calculated one from the Alexandria database"}, "values": {"plasma_frequency_eV": 5.51, "rms_fermi_velocity_1e5_m_per_s": 7.58, "resistivity_times_mean_free_path_1e-16_ohm_m2": 13.0, "lowest_plasma_frequency_eV": 5.09, "highest_plasma_frequency_eV": 5.7, "resistivity_times_mean_free_path_along_best_axis_1e-16_ohm_m2": 12.1, "resistivity_times_mean_free_path_along_worst_axis_1e-16_ohm_m2": 15.5}, "ground_state": {"method": "r²SCAN", "program": "dft", "energy_above_hull_meV_per_atom": 35, "magnetic_order": "none"}, "notes_on_the_results": {"notes": ["The plasma frequency is 5.70 eV in the ab plane and 5.09 along c, with a root mean square of 5.51. On their own k-mesh, these sums have 0.45 states per eV and atom at the Fermi level.", "The resistivity times λ is 12.1 × 10⁻¹⁶ Ω m² in the ab plane and 15.5 along c, with a harmonic mean of 13.0."]}, "run_times": {"this_property": ["r²SCAN single point with band energies, 2 runs (6 atoms, 441 k-points): 12 s (bands at 128 k-points) and 14 s (bands at 60 k-points) on 4 vCPUs (AMD EPYC).", "r²SCAN single point with band energies, 5 runs (6 atoms, 441 k-points): from 8 s (bands at 330 k-points) to 14 s (bands at 320 k-points) on 16 vCPUs (AMD EPYC), summing to 54 s.", "BoltzTraP2, band interpolation and Boltzmann transport, 4 runs (6 atoms, 5 bands): from 8 s (60 irreducible k-points) to 12 s (780 irreducible k-points) on 4 vCPUs (AMD EPYC), summing to 37 s.", "Together these used 19 vCPU-minutes."]}}